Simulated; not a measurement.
{"formula": "TaRuAs", "space_group": "F-43m", "property": "lattice thermal conductivity", "of": {"temperature_K": 600}, "method": {"name": "the phonons' Boltzmann equation with three-phonon, four-phonon and isotope scattering, and wave-like tunnelling between branches, on forces from r²SCAN", "program": "The DFT code, phono3py 4.13 and FourPhonon 1.3, with our own scripts for the force constants", "known_error": "In our test of r²SCAN near 300 K on 44 crystals that are bonded in three dimensions, it lay typically 13% above single crystals' measured values and 50% above polycrystals', and one in ten was off by a factor of 2."}, "notes": ["The conductivity is a mean over directions, for the perfect lattice as it is at 0 K, whether or not that survives to this temperature.", "The force constants were fitted to the forces in 78 randomly displaced supercells, with Born charges found by perturbation theory with r²SCAN.", "The strongest bonds set the cubic forces' share, which says little of a loosely held atom.", "The carriers' medians are weighted by the heat that each mode carries, and that of the free path needn't be the product of the other two. These medians follow whichever modes still carry the heat, so more scattering can raise them.", "Branches are counted from the lowest at each wavevector.", "The phonons' mesh has 4,913 wavevectors, and a listed mode's share of the heat is that of all its equivalent wavevectors together. The modes nearest Γ also stand for the longer waves that the mesh misses, so their shares, and those of the lowest frequencies, depend on the mesh.", "Tunnelling between branches is in the conductivity, and is left out of the shares of the heat and of the medians.", "The grains' walls are taken to scatter every phonon.", "The crystal is taken as perfectly ordered, and any mixing of its elements on one kind of site, as in a solid solution, would usually lower the conductivity, and greatly if their masses differ widely.", "Wavevectors q are in the reciprocal axes of the conventional cell.", "The values leave out spin–orbit coupling."], "values": {"conductivity_W_per_m_K": 13, "isotopically_pure_conductivity_W_per_m_K": 13, "conductivity_in_100_nm_grains_W_per_m_K": 9.0, "frequency_below_which_heat_is_carried_in_100_nm_grains_cm-1": {"50%": 100, "90%": 183}, "percent_of_heat_by_the_lowest_three_branches_in_100_nm_grains": 83, "lattice_thermal_diffusivity_mm2_per_s": 5.6, "isochoric_heat_capacity_MJ_per_m3_K": 2.34, "heat_carriers": {"median_free_path_nm": 27, "median_speed_km_per_s": 2.6, "median_lifetime_ps": 9.0, "percent_of_heat_capacity_that_carries_half_the_heat": 3.8}, "frequency_below_which_heat_is_carried_cm-1": {"50%": 83, "90%": 172}, "percent_of_heat_by_frequency_cm-1": {"0 to 25": 7, "25 to 50": 20, "50 to 75": 17, "75 to 100": 18, "100 to 125": 17, "125 to 150": 7, "150 to 175": 5, "175 to 200": 4, "200 to 225": 2, "over 225": 3}, "percent_of_heat_by_branch": {"1": 30, "2": 28, "3": 30, "4": 3, "5": 3, "6": 3, "7 to 9": 3}, "modes_that_carry_the_most_heat": [{"branch": 3, "at": "q = (1/17, 1/17, 1/17)", "equivalent_wavevectors": 8, "frequency_cm-1": 30, "speed_km_per_s": 5.3, "lifetime_ps": 92, "percent_of_heat": 4.6}, {"branch": 3, "at": "q = (2/17, 0, 0)", "equivalent_wavevectors": 6, "frequency_cm-1": 33, "speed_km_per_s": 4.9, "lifetime_ps": 69, "percent_of_heat": 2.1}, {"branch": 3, "at": "q = (3/17, 1/17, 1/17)", "equivalent_wavevectors": 24, "frequency_cm-1": 56, "speed_km_per_s": 5.0, "lifetime_ps": 19, "percent_of_heat": 1.8}, {"branch": 2, "at": "q = (1/17, 1/17, 1/17)", "equivalent_wavevectors": 8, "frequency_cm-1": 14, "speed_km_per_s": 2.4, "lifetime_ps": 170, "percent_of_heat": 1.8}, {"branch": 1, "at": "q = (1/17, 1/17, 1/17)", "equivalent_wavevectors": 8, "frequency_cm-1": 14, "speed_km_per_s": 2.4, "lifetime_ps": 170, "percent_of_heat": 1.8}, {"branch": 3, "at": "q = (2/17, 2/17, 0)", "equivalent_wavevectors": 12, "frequency_cm-1": 48, "speed_km_per_s": 5.1, "lifetime_ps": 28, "percent_of_heat": 1.5}, {"branch": 2, "at": "q = (3/17, 1/17, 1/17)", "equivalent_wavevectors": 24, "frequency_cm-1": 29, "speed_km_per_s": 2.7, "lifetime_ps": 52, "percent_of_heat": 1.4}, {"branch": 1, "at": "q = (3/17, 1/17, 1/17)", "equivalent_wavevectors": 24, "frequency_cm-1": 28, "speed_km_per_s": 2.6, "lifetime_ps": 54, "percent_of_heat": 1.4}], "heat_capacity_weighted_anharmonic_linewidth_percent_of_frequency": 0.79, "cubic_forces_at_classical_thermal_displacements_percent_of_harmonic": 16, "four_phonon_percent_of_heat_carrying_phonons_scattering": 5, "tunnelling_percent_of_conductivity": 1}, "structure": {"cell": {"a": 5.934}, "sites": [["Ta", "4a", 0, 0, 0], ["Ru", "4c", 0.25, 0.25, 0.25], ["As", "4b", 0.5, 0.5, 0.5]], "relaxed_in": "r²SCAN", "starting_structure": "a calculated one from the Alexandria database"}, "ground_state": {"method": "r²SCAN", "program": "dft", "energy_above_hull_meV_per_atom": 0, "magnetic_order": "none"}, "notes_on_the_results": {"notes": ["The conductivity would be 6% higher without four-phonon scattering, and 2% lower in the relaxation-time approximation.", "Our own correction for the longest sound waves, which phono3py's mesh samples poorly, gives 7% of the conductivity.", "By the fitted force constants, the lowest optical mode at Γ is 180 cm⁻¹, with 54% of its kinetic energy on As and 41% on Ta; and the lowest mode of the waves that double the cell, at L, is 100 cm⁻¹, moving the atoms mostly across the wavevector, with 58% of its kinetic energy on Ta, 30% on Ru and 12% on As. A mode can be low because its atoms are heavy, so these shares needn't show which atom is held most loosely.", "A separate calculation of its harmonic spectrum, by frozen waves, found no imaginary mode at its own wavevectors.", "The remaining notes are on the crystal's structure and ground state.", "At its size, the gap in r²SCAN is typically 20 to 40% too narrow, by our tests, and can be under half the real one."]}, "run_times": {"this_property": ["Drawing of randomly displaced supercells: 1 s on 4 vCPUs (AMD EPYC).", "r²SCAN single point, 78 runs: from 15 s (24 atoms, 12 k-points) to 40 s (27 atoms, 18 k-points) on 4 vCPUs (AMD EPYC), summing to 36 min.", "r²SCAN single point, 4 runs (30 atoms): from 19 s (36 k-points) to 27 s (48 k-points) on 16 vCPUs (AMD EPYC), summing to 92 s.", "r²SCAN DFPT permittivity and Born charges with their ground state (3 atoms, 432 k-points, further k-points of its own for the field's response): 14 s on 4 vCPUs (AMD EPYC).", "phono3py and FourPhonon, phonon Boltzmann transport with three-phonon scattering and randomly sampled four-phonon processes, after a fit of force constants to given forces (3 atoms, 4,913 three-phonon q-points): 94 s on 16 vCPUs (AMD EPYC).", "Together these used 3.3 vCPU-hours."]}}